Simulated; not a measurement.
{"formula": "Ca3Al3TaSi2O14", "space_group": "P321", "property": "piezoelectric response", "method": {"name": "r²SCAN, from the Berry phases and stresses of strained cells, the Born charges and the vibrations at Γ, at 0 K", "program": "dft", "known_error": "In our tests of r²SCAN on three crystals like wurtzite, d₃₃ was 2 to 20% from the measured one, and a soft crystal's coefficients, or those whose electrons' and atoms' parts largely cancel, can be much further off."}, "notes": ["The coefficients are the independent ones of one domain, in Voigt's notation, with x along a and y in the plane of a and b. e is for a held strain, and d for a free crystal.", "The values leave out spin–orbit coupling.", "The remaining notes are on the crystal's structure and ground state.", "In a wide-gap oxide of Ti, V, Nb, Ta, Mo or W, the gap in r²SCAN is typically 0 to 15% below the measured edge of absorption, by our tests."], "values": {"largest_longitudinal_e_C_per_m2": 0.31, "largest_longitudinal_d_pC_per_N": 3.4, "largest_shear_d_pC_per_N": 9.6, "size_of_hydrostatic_d_pC_per_N": 0.0, "largest_longitudinal_g_mV_m_per_N": 26.4, "largest_thickness_coupling_k2_percent": 0.5, "largest_shear_thickness_coupling_k2_percent": 3.0, "largest_clamped_film_e31f_C_per_m2": 0.77, "largest_harvesting_figure_GPa": 4.8, "e_C_per_m2": {"e11": -0.31, "e14": 0.44}, "d_pC_per_N": {"d11": -3.4, "d14": 8.4}, "elastic_constants_GPa": {"C11": 165, "C12": 74.8, "C13": 80.8, "C33": 241, "C44": 51.5, "C14": -1.2}}, "structure": {"cell": {"a": 8.019, "c": 4.909}, "sites": [["Ca", "3e", 0.4231, 0, 0], ["Al", "3f", 0.7428, 0, 0.5], ["Ta", "1a", 0, 0, 0], ["Si", "2d", "1/3", "2/3", 0.4559], ["O", "2d", "1/3", "2/3", 0.7814], ["O", "6g", 0.0917, 0.2269, 0.7586], ["O", "6g", 0.1551, 0.6834, 0.3198]], "relaxed_in": "r²SCAN", "starting_structure": "a calculated one from the Materials Cloud three-dimensional crystals database, as copied in the data set Massive Atomic Diversity"}, "ground_state": {"method": "r²SCAN", "program": "dft", "energy_above_hull_meV_per_atom": 13, "magnetic_order": "none"}, "notes_on_the_results": {"notes": ["The longitudinal e is largest in size along a, at −0.31 C/m². Of that, +0.09 comes from the electrons with the atoms held, and −0.40 from the atoms' shifts, to which the vibration at 144 cm⁻¹ (39% O, 24% Al and 22% Ta, by kinetic energy) gives −0.28.", "A plate's most nearly longitudinal thickness vibration has a coupling k² of up to 0.5%, with the plate's normal along a. Along it, the static permittivity with the cell held is 13.8, and the stiffness against stretching is 165 GPa. A shear thickness vibration's k² is up to 3.0%, with the normal along (x, y, z) = (0.00, −0.91, 0.41). Its motion is along (x, y, z) = (1.00, 0.00, 0.00), with an e of 0.43 C/m² in size and a stiffness at zero field of 47.2 GPa. The static permittivity along that normal is 14.1.", "In a film that its substrate holds in the plane, the transverse coefficient e₃₁,f, which is the charge on its faces for a stretch in the plane, is up to 0.77 C/m² in size, with the film's normal along a. With that normal, e₃₁,f is +0.77 C/m² for a stretch along (x, y, z) = (0.00, 0.81, 0.58), against −0.16 for one across that. Of the +0.77, −0.05 comes from the electrons with the atoms held, and +0.82 from the atoms' shifts, to which the vibration at 101 cm⁻¹ (78% Ca and 12% Ta, by kinetic energy) gives +0.71. The harvesting figure e₃₁,f²/ε is up to 4.8 GPa, with the normal along a, where the film's relative permittivity is 13.9.", "In size, the largest longitudinal d is 3.4 pC/N, along a. The largest voltage coefficient g of a plate with electrodes on its faces, which is d over the free crystal's permittivity, both along its normal, is 26.4 mV m/N, along a. The largest shear coefficient of any cut is 9.6 pC/N in size, with the field along (x, y, z) = (0.00, 0.94, 0.33), and the shear in the plane normal to the field. The crystal isn't polar, so an equal pressure on all sides gives no polarisation."]}, "run_times": {"this_property": ["r²SCAN DFPT Γ-point phonons, permittivity and Born charges with their ground state (23 atoms, 36 k-points, 36-point k-mesh for the density and further k-points of its own for the field's response): 43 s on 16 vCPUs (AMD EPYC).", "r²SCAN single point with Berry-phase polarisation, 5 runs (23 atoms, 45 k-points): 39 to 59 s each on 4 vCPUs (AMD EPYC), summing to 4.4 min.", "Together these used 29 vCPU-minutes."]}}